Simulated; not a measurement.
{"formula": "Ba3Pd4As4", "space_group": "Pmmm", "property": "relaxed structure and formation energy", "method": {"name": "r²SCAN", "program": "our DFT code", "known_error": "On compounds other than oxides and halides in our tests, it missed measured formation enthalpies by 0.06 eV per atom and volumes by 1.6% on average. Its competing phases and elements may have used any of our builds. Put on one zero, their energies agreed within 0.13 meV per atom in nine of ten, but about one magnetic run in fifty ended in another state."}, "notes": ["A learned potential took the relaxation's first steps, and DFT finished it. No distortion of lower symmetry was looked for, except any that an order of spins or orbitals brings, so the crystal may be unstable against one.", "The hull is built from a list of measured and predicted phases of these elements, in the same method. Most of those were relaxed by a learned potential and then loosely by DFT, which in a few left the potential's cell as it was.", "In our tests the cohesive energies of 22 transition metals missed by 0.4 eV per atom on average, and a compound carries its elements' errors in proportion.", "The states at the Fermi level are averaged over about 0.1 eV.", "A label such as Ba1 counts that element's sites, in the structure's order.", "The formation energy is relative to bcc Ba, fcc Pd (ferromagnetic in r²SCAN, unlike the real metal; the moments lower that metal by about 10 meV per Pd atom) and black As (not its usual form)."], "values": {"formation_energy_eV_per_atom": -0.976, "energy_above_hull_meV_per_atom": 0, "cohesive_energy_eV_per_atom": 4.07, "band_gap_eV": 0.0, "states_at_fermi_level_per_eV_per_atom": 0.32, "unenhanced_sommerfeld_coefficient_mJ_per_K2_per_mol_of_atoms": 0.74, "density_g_per_cm3": 7.28, "volume_Å3_per_atom": 23.58, "magnetic_order": "none", "dimensions_of_bonding": 3, "is_polar": false, "nearest_neighbours_Å": {"Pd–As": 2.51, "Ba–Pd": 3.36, "Ba–As": 3.39}, "neighbours": {"Ba1": "4 Pd at 3.36 Å and 8 As at 3.43 Å", "Ba2": "6 As (4 at 3.39 and 2 at 3.41 Å) and 8 Pd (2 at 3.41, 2 at 3.45 and 4 at 3.46 Å) [BaAs₆ trigonal prism]", "Pd1": "4 As at 2.67 Å, 4 Pd at 3.18 Å and 4 Ba at 3.41 Å", "Pd2": "4 As at 2.62 Å and 4 Pd at 3.18 Å", "Pd3": "3 As (2 at 2.51 and 1 at 2.56 Å) and 6 Ba (2 at 3.36 and 4 at 3.46 Å) [PdAs₃ trigonal plane]", "As1": "5 Pd (1 at 2.56, 2 at 2.62 and 2 at 2.67 Å), 1 As at 2.79 Å and 4 Ba at 3.39 Å", "As2": "2 Pd at 2.51 Å, 1 As at 2.59 Å and 6 Ba (2 at 3.41 and 4 at 3.43 Å)"}, "lowest_mixture_of_other_formulas": [{"formula": "Ba4Pd5As5", "space_group": "Cmcm", "share_of_atoms": 0.849, "formation_energy_eV_per_atom": -0.997, "structure_is_by_analogy": true}, {"formula": "BaPd2As2", "space_group": "I4/mmm", "share_of_atoms": 0.151, "formation_energy_eV_per_atom": -0.852, "structure_is_from": "the Materials Project"}], "energy_above_that_mixture_meV_per_atom": -1}, "structure": {"cell": {"a": 4.433, "b": 4.552, "c": 12.854}, "sites": [["Ba", "1a", 0, 0, 0], ["Ba", "2s", 0.5, 0, 0.2986], ["Pd", "1c", 0, 0, 0.5], ["Pd", "1h", 0.5, 0.5, 0.5], ["Pd", "2r", 0, 0.5, 0.1922], ["As", "2r", 0, 0.5, 0.3913], ["As", "2t", 0.5, 0.5, 0.1008]], "relaxed_in": "r²SCAN", "before_relaxation": {"source": "a guess, made by putting other elements into another crystal's structure, and relaxing or resizing it with learned potentials", "space_group": "Pmmm", "cell": {"a": 4.424, "b": 4.529, "c": 12.923}, "sites": [["Ba", "1a", 0, 0, 0], ["Ba", "2s", 0.5, 0, 0.2973], ["Pd", "1c", 0, 0, 0.5], ["Pd", "1h", 0.5, 0.5, 0.5], ["Pd", "2r", 0, 0.5, 0.1941], ["As", "2r", 0, 0.5, 0.3903], ["As", "2t", 0.5, 0.5, 0.1002]]}}, "notes_on_the_results": {"notes": ["Through its 8 As, Ba1 shares faces with 4 Ba, edges with 8 Ba and 4 Pd, and corners with 8 Ba and 8 Pd. Through its 6 As, Ba2 shares faces with 2 Ba, edges with 4 Ba and 8 Pd, and corners with 8 Ba (Ba–As–Ba 136 to 139°) and 8 Pd. Through their 4 As, Pd1 and Pd2 each share edges with 4 Ba and 6 Pd, and corners with 8 Ba and 4 Pd (Pd–As–Pd 122°). Through its 3 As, Pd3 shares edges with 6 Ba, and corners with 4 Ba and 6 Pd (Pd–As–Pd 122 to 124°).", "An estimate puts this formula's other structure higher. It rests on a stored DFT result in VASP's r²SCAN, shifted by a fit to the scale of our DFT code's r²SCAN. Only the shift depends on a structure that a learned potential relaxed. The nearest is in space group C2/m, and is estimated to lie about 15 meV per atom higher.", "The relaxed crystal is itself among the listed phases, one built by analogy with a form of Sr₃Pd₄As₄.", "No lower state came from starting with parallel spins."]}, "run_times": {"relaxation_and_ground_state": ["The learned potential PET-MAD, first guess at the structure, which DFT may not use (11 atoms): 14 s on 4 vCPUs (AMD EPYC).", "Our DFT code, r²SCAN single point, 4 runs (11 atoms): from 8 s (120 k-points, light settings) to 20 s (120 k-points, spin-polarised, light settings) on 4 vCPUs, summing to 54 s.", "Our DFT code, r²SCAN single point (11 atoms, 378 k-points): 8 s on 16 vCPUs (AMD EPYC).", "Our DFT code, r²SCAN relaxation (11 atoms, 144 k-points, 5 steps): 22 s on 16 vCPUs (Intel Xeon).", "Our DFT code, r²SCAN single point with band energies (11 atoms, 196 k-points, bands at 177 k-points): 12 s on 16 vCPUs (AMD EPYC).", "Together these used 16 vCPU-minutes."]}}